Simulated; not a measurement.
{"formula": "YCu2ZnGa", "space_group": "Imm2", "property": "orbital make-up of the electronic states", "method": {"name": "r²SCAN, with Löwdin's projections of the states", "program": "our DFT code", "known_error": "In our tests on 61 crystals, our DFT code and VASP agreed within 0.05 eV on a centre and 1 point on a share nine times in ten, but another choice of orbitals often changes a share by 10 to 60% of itself, and typically moves a centre by 0.1 eV, or by 0.3 for an early metal's d and 0.7 for a metal's p."}, "notes": ["Our DFT code projects the states on free atoms' orbitals, made orthogonal by Löwdin's method, and our own script averages over energy, so counts and shares are approximate.", "A shell's centre is the mean energy of the middle 80% of its filled states, over all its element's atoms, and its marks are the means around their 10% and 90% points. Its count includes its share of the bonds, so a formally empty shell has one too.", "In our tests against measurement (in arXiv:1505.05245 and arXiv:2007.11150), r²SCAN put the d states of Zn and Cd 1.6 to 3.2 eV too high.", "Energies are from the Fermi level, and states are counted down to −12 eV, or −17 for Y 4d, Zn 3d, Ga 4s and Ga 4p. A shell may have gaps between its marks, so its centre is a mean and needn't be a level. Weight in a distant band can pull a mark far out, and the centre too.", "Densities of states are of both spins, and are converged to about 5%, except beside narrow peaks and in dips. Those at the Fermi level are averaged over about 0.1 eV, so beside a steep edge they take in its tail.", "The rest of the states lies in shells that aren't named, such as most elements' outer s, or in no orbital, as between the atoms. Most metals' empty p shells aren't projected on, so their neighbours' counts and shares take in part of that weight.", "The d shell of Y is wide enough to take in part of the neighbours' states, so its weight in the filled states and at the Fermi level can be too high."], "structure": {"cell": {"a": 4.108, "b": 3.967, "c": 10.31}, "sites": [["Y", "2a", 0, 0, 0], ["Cu", "2a", 0, 0, 0.3894], ["Cu", "2b", 0, 0.5, 0.7569], ["Zn", "2b", 0, 0.5, 0.2559], ["Ga", "2a", 0, 0, 0.6185]], "relaxed_in": "r²SCAN", "starting_structure": "a calculated one from the Alexandria database"}, "values": {"filled_shells": {"Y 4d": {"electrons_per_atom": 2.2, "centre_eV": -2.26, "lower_mark_eV": -6.3, "upper_mark_eV": -0.2}, "Cu 3d": {"electrons_per_atom": 9.7, "centre_eV": -3.16, "lower_mark_eV": -3.9, "upper_mark_eV": -2.2}, "Zn 3d": {"electrons_per_atom": 9.9, "centre_eV": -7.4, "lower_mark_eV": -7.6, "upper_mark_eV": -7.1}, "Ga 4s": {"electrons_per_atom": 1.3, "centre_eV": -6.79, "lower_mark_eV": -8.9, "upper_mark_eV": -2.0}, "Ga 4p": {"electrons_per_atom": 3.0, "centre_eV": -2.68, "lower_mark_eV": -6.1, "upper_mark_eV": -0.4}}, "states_at_the_fermi_level_per_eV_per_atom": 0.54, "mean_states_per_eV_per_atom_in_ranges_from_the_fermi_level": {"−1.5 to 0 eV": 0.51, "−0.3 to 0 eV": 0.55, "0 to 0.3 eV": 0.53, "0 to 1.5 eV": 0.4}, "shares_at_the_fermi_level_percent": {"Y 4d": 37, "Ga 4p": 26, "Cu 3d": 10, "Ga 4s": 2, "Zn 3d": 1, "the rest": 24}, "states_at_the_fermi_level_per_eV_per_atom_of_its_element": {"Y 4d": 1.01, "Cu 3d": 0.14, "Zn 3d": 0.016, "Ga 4s": 0.048, "Ga 4p": 0.7}}, "ground_state": {"method": "r²SCAN", "program": "our DFT code", "energy_above_hull_meV_per_atom": 84, "magnetic_order": "none"}, "notes_on_the_results": {"notes": ["Within 1.5 eV of the Fermi level the density of states, per eV and atom and averaged over about 0.1 eV, is highest (0.55) at +0.05 eV. Within 1.5 eV of the Fermi level it is lowest (0.25) at the upper end of that range."]}, "run_times": {"this_property": ["Our DFT code, r²SCAN single point with density of states (5 atoms, 10×10×10 k-mesh, 18×18×18 k-mesh for the density of states): 32 s on 16 vCPUs (AMD EPYC)."]}}